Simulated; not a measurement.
{"formula": "NaCa2ReN4", "space_group": "Pmn2_1", "property": "band gap under pressure", "method": {"name": "r²SCAN, from cells of slightly less and more volume with the shape and atoms relaxed, at 0 K", "program": "dft", "known_error": "In our tests of r²SCAN on nine mostly stiff crystals without moments, the gap's dE/d ln V was on average 1.0 eV from the measured one and its dE/dP 7 meV per GPa, though a soft crystal's error per GPa can be many times that."}, "notes": ["The slopes leave out spin–orbit coupling, which can change them.", "The remaining notes are on the crystal's structure and ground state.", "The gap in r²SCAN is typically 20 to 30% too narrow, by our tests."], "caution": "Some of these results are doubtful; see the notes after them.", "values": {"gap_slope_with_pressure_meV_per_GPa": null, "gap_slope_with_log_volume_eV": null, "least_direct_gap_slope_with_log_volume_eV": 0.04, "hydrostatic_bulk_modulus_GPa": 50.8}, "structure": {"cell": {"a": 7.893, "b": 6.257, "c": 5.289}, "sites": [["Na", "2a", 0, 0.1695, 0], ["Ca", "4b", 0.2433, 0.3109, 0.4998], ["Re", "2a", 0, 0.8206, 0.4574], ["N", "2a", 0, 0.1015, 0.5473], ["N", "2a", 0, 0.8157, 0.1192], ["N", "4b", 0.1964, 0.6842, 0.5486]], "relaxed_in": "r²SCAN", "starting_structure": "a calculated one from the Alexandria database"}, "ground_state": {"method": "r²SCAN", "program": "dft", "energy_above_hull_meV_per_atom": 0, "band_gap_eV": 3.12, "band_gap_with_spin_orbit_eV": 3.05, "magnetic_order": "none"}, "notes_on_the_results": {"notes": ["With 2% less and more volume (steps of 0.02 in ln V), and the shape and atoms relaxed, the pressure changes by +1.08 and −0.95 GPa, which is a bulk modulus of 50.8 GPa. Each 1% of volume changes a by −0.23%, b by 0.13% and c by 1.09%.", "The r²SCAN gap changes by +9 meV when squeezed and by −20 meV when stretched. Those make no single slope, as the bottom of the conduction bands moves to another k-point when stretched. The squeezed side alone gives a dE/d ln V of −0.45 eV and the stretched side −1.01, and neither counts as a result.", "The least direct gap changes by −4 meV when squeezed and by −2 meV when stretched, so its dE/d ln V is 0.04 eV and its dE/dP is −0.7 meV per GPa. The two sides differ, so that slope is rough.", "A slope of under 1 eV in the volume is within the method's error, so even its sign is unsure."]}, "run_times": {"this_property": ["r²SCAN relaxation in a fixed cell, 8 runs (16 atoms, 144 k-points): from 12 s (1 step) to 2.0 min (5 steps) on 16 vCPUs (Intel Xeon), summing to 4.5 min.", "r²SCAN single point with band energies, 3 runs (16 atoms, 36 k-points): from 13 s (bands at 45 k-points) to 14 s (bands at 48 k-points) on 4 vCPUs (AMD EPYC), summing to 41 s.", "Together these used 76 vCPU-minutes."]}}